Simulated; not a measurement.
{"formula": "Dy2ReB6", "space_group": "Pbam", "property": "electric field gradients and quadrupole couplings", "method": {"name": "r²SCAN", "program": "our DFT code", "known_error": "In our tests on 74 crystals, 83 quadrupole couplings of various elements lay typically 10% from the measured ones, and within 25% four times in five, though small ones can be far off."}, "notes": ["The gradients are for atoms at rest. Vzz is the tensor's principal value of largest size. A coupling is the size of eQVzz/h, for the isotope's tabulated quadrupole moment Q (Stone, IAEA, INDC(NDS)-0833, 2021). A site's number counts its element's sites in the structure's order. The gradients are calculated with harder PAW data than usual, which can change the gradients at elements other than Re by about a tenth.", "Spin–orbit coupling is left out, which can move the gradients at and beside Re. In our tests it moved some heavy elements' by next to nothing, and Bi's in Bi₂Se₃ by over half.", "In our tests on five metals of lanthanides with 4f in the core, each relaxed in both codes, our DFT code's and VASP's gradients at atoms other than the lanthanide and Pt differed by up to a quarter, and small ones and their asymmetries by more.", "Any hyperfine field from the 4f moments of Dy is left out.", "The remaining notes are on the crystal's structure and ground state.", "Dy is calculated as trivalent, with its 4f electrons held in the core, so their moment and levels are left out. Its PAW file is pslibrary's, regenerated with an added f projector that was set by agreement with VASP.", "The ground state's values with spin–orbit coupling are our DFT code's without it, plus the changes that VASP finds in r²SCAN, since our DFT code can't add it with our PAW files that hold 4f electrons in the core."], "caution": "Some of these results are doubtful; see the notes after them.", "values": {"sites": {"Dy1": {"Vzz_1e21_V_per_m2": null}, "Dy2": {"Vzz_1e21_V_per_m2": null}, "Re": {"Vzz_1e21_V_per_m2": 10.5, "asymmetry": 0.3, "Vzz_axis": "at 75° to its shortest bond (to B)", "isotope": "187Re", "quadrupole_coupling_size_MHz": 495, "highest_NQR_line_MHz": 146}, "B1": {"Vzz_1e21_V_per_m2": -0.36, "asymmetry": 0.51, "isotope": "11B", "quadrupole_coupling_size_MHz": 0.349, "highest_NQR_line_MHz": 0.182}, "B2": {"Vzz_1e21_V_per_m2": -0.66, "asymmetry": 0.77, "isotope": "11B", "quadrupole_coupling_size_MHz": 0.647, "highest_NQR_line_MHz": 0.354}, "B3": {"Vzz_1e21_V_per_m2": -0.59, "asymmetry": 0.56, "isotope": "11B", "quadrupole_coupling_size_MHz": 0.579, "highest_NQR_line_MHz": 0.304}, "B4": {"Vzz_1e21_V_per_m2": -0.71, "asymmetry": 0.94, "isotope": "11B", "quadrupole_coupling_size_MHz": 0.695, "highest_NQR_line_MHz": 0.395}, "B5": {"Vzz_1e21_V_per_m2": 0.65, "asymmetry": 0.94, "isotope": "11B", "quadrupole_coupling_size_MHz": 0.64, "highest_NQR_line_MHz": 0.364}, "B6": {"Vzz_1e21_V_per_m2": -0.37, "asymmetry": 0.51, "isotope": "11B", "quadrupole_coupling_size_MHz": 0.359, "highest_NQR_line_MHz": 0.187}}}, "structure": {"cell": {"a": 9.16, "b": 11.536, "c": 3.678}, "sites": [["Dy", "4g", 0.0575, 0.1305, 0], ["Dy", "4g", 0.1763, 0.414, 0], ["Re", "4g", 0.1381, 0.6792, 0], ["B", "4h", 0.0176, 0.2883, 0.5], ["B", "4h", 0.0532, 0.5673, 0.5], ["B", "4h", 0.1, 0.972, 0.5], ["B", "4h", 0.1306, 0.8141, 0.5], ["B", "4h", 0.2089, 0.2347, 0.5], ["B", "4h", 0.2485, 0.5818, 0.5]], "relaxed_in": "r²SCAN", "starting_structure": "a calculated one from the Materials Project"}, "ground_state": {"method": "r²SCAN", "program": "our DFT code", "energy_above_hull_meV_per_atom": 0, "magnetic_order_without_4f_moments": "none"}, "notes_on_the_results": {"notes": ["In 10²¹ V/m², Vzz comes out as −2.47 (asymmetry 0.70) at Dy1 and −5.89 (asymmetry 0.90) at Dy2. That isn't given as a value, since the 4f electrons are frozen as a round shell, which leaves out their own gradient.", "By Löwdin's projections, Re's d orbitals hold 5.78 electrons, and dxy + dx²−y² − (dxz + dyz)/2 − dz² is 0.00, with z along the axis of Vzz. These counts move charge from anions to cations, so they compare only between sites with like neighbours, and to about 0.03 electron. A positive imbalance makes Vzz more positive, but uneven p orbitals, which aren't counted, often outweigh it.", "At B1, B2, B3, B4, B5 and B6, a coarser mesh of k-points may change the gradient by up to a quarter, or by 0.04 × 10²¹ V/m² where it is small.", "Where the asymmetry is near 1, Vzz's sign and axis say little."]}, "run_times": {"this_property": ["Our DFT code, r²SCAN single point with electric field gradients, 2 runs (36 atoms, 800 eV cutoff): 32 s (144 k-points) and 43 s (240 k-points) on 16 vCPUs (AMD EPYC).", "Our DFT code, r²SCAN single point (36 atoms, 240 k-points): 31 s on 16 vCPUs (AMD EPYC).", "Together these used 28 vCPU-minutes."]}}